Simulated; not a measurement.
{"formula": "Sc5Ir4Ga", "space_group": "P4/mmm", "property": "Mössbauer parameters", "of": {"nucleus": "193Ir"}, "method": {"name": "r²SCAN", "program": "dft", "known_error": "These runs use's own PAW data, which differ from the ground state's."}, "notes": ["Spin–orbit coupling is left out, which can move the gradients at and beside Ir. In our tests it moved some heavy elements' by next to nothing, and Bi's in Bi₂Se₃ by over half."], "caution": "Some of these results are doubtful; see the notes after them.", "values": {"sites": {"Ir1": {"isomer_shift_mm_per_s": 1.08, "quadrupole_splitting_mm_per_s": -0.2, "Vzz_1e21_V_per_m2": -1.3, "asymmetry": 0, "Vzz_axis": "along c"}, "Ir2": {"isomer_shift_mm_per_s": 1.19, "quadrupole_splitting_mm_per_s": -0.22, "Vzz_1e21_V_per_m2": -1.42, "asymmetry": 0, "Vzz_axis": "along c"}}, "mean_isomer_shift_mm_per_s": 1.13}, "structure": {"cell": {"a": 3.221, "c": 16.361}, "sites": [["Sc", "1a", 0, 0, 0], ["Sc", "2g", 0, 0, 0.1966], ["Sc", "2g", 0, 0, 0.3927], ["Ir", "2h", 0.5, 0.5, 0.0986], ["Ir", "2h", 0.5, 0.5, 0.2972], ["Ga", "1d", 0.5, 0.5, 0.5]], "relaxed_in": "r²SCAN", "starting_structure": "a calculated one from the Alexandria database"}, "ground_state": {"method": "r²SCAN", "program": "dft", "energy_above_hull_meV_per_atom": 3, "magnetic_order": "none"}, "notes_on_the_results": {"notes": ["The parameters are for atoms at rest. Velocities are for the γ ray of 73 keV. The splitting has the sign of eQVzz, for the ground level's tabulated quadrupole moment Q of +751 mb (Stone, IAEA, INDC(NDS)-0833, 2021). A site's number counts its element's sites in the structure's order.", "At Ir1, a coarser mesh of k-points changes the quadrupole splitting by 0.02 mm/s.", "At Ir2, a coarser mesh of k-points changes the quadrupole splitting by 0.02 mm/s.", "By Löwdin's projections in the DFT code, Ir1's d orbitals hold 8.12 electrons, and dxy + dx²−y² − (dxz + dyz)/2 − dz² is −0.02, with z along the axis of Vzz; Ir2's d orbitals hold 8.09 electrons, and dxy + dx²−y² − (dxz + dyz)/2 − dz² is −0.03, with z along the axis of Vzz. These counts move charge from anions to cations, so they compare only between sites with like neighbours, and to about 0.03 electron. A positive imbalance makes Vzz more positive, but uneven p orbitals, which aren't counted, often outweigh it.", "The isomer shift is against Ir metal, from the density at the nucleus by a straight line that is fitted to the measured shifts of 7 sites. So few sites make the known error itself unsure, and five of them are complex ions, which we calculated in salts of our own choice."]}, "run_times": {"this_property": ["r²SCAN single point with electric field gradients (10 atoms, 2,352 k-points): 56 s on 4 vCPUs (Intel Xeon).", "r²SCAN single point with electric field gradients on a coarser k-mesh as a check (10 atoms, 1,176 k-points): 72 s on 4 vCPUs (Intel Xeon).", "r²SCAN single point (10 atoms, 484 k-points): 13 s on 4 vCPUs (AMD EPYC).", "Together these used 9.4 vCPU-minutes."]}}